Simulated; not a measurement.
{"formula": "C15H14N2OSe", "space_group": "P-1", "property": "spin–orbit splittings at the band edges", "method": {"name": "r²SCAN with spin–orbit coupling", "program": "dft", "known_error": "In our tests on 11 semiconductors with no atom heavier than tellurium, r²SCAN's split-off energies were typically 5% under the measured ones (in Carrier and Wei, arXiv:cond-mat/0403409), while its gaps are usually too narrow, and its spin splittings have had only one test against measurement (Sakano et al., arXiv:1205.3005)."}, "notes": ["The bands, and so the gap, were made self-consistent with spin–orbit coupling, with no atom moved.", "The crystal has an inversion, which with time reversal keeps every level twofold, so no band's spins are split.", "Coordinates of k are in the reciprocal axes of the conventional cell."], "caution": "The crystal's structure or ground state is in some doubt; see the notes after the results.", "values": {"r²SCAN_gap_without_the_coupling_eV": 1.96, "r²SCAN_gap_with_the_coupling_eV": 1.95, "valence_top_at": "near k = (0.08, −0.06, 0.44)", "conduction_bottom_at": "zone-boundary point k = (0.5, −0.5, 0)", "valence_spin_splitting_meV": 0, "valence_spin_splitting_coefficient_α_eV_Å": 0, "conduction_spin_splitting_meV": 0, "conduction_spin_splitting_coefficient_α_eV_Å": 0}, "structure": {"cell": {"a": 7.895, "b": 8.839, "c": 9.656, "alpha": 96.37, "beta": 105.74, "gamma": 96.64}, "sites": [["C", "2i", 0.0134, 0.2067, 0.4425], ["C", "2i", 0.0482, 0.3262, 0.5606], ["C", "2i", 0.0943, 0.0132, 0.3094], ["C", "2i", 0.1245, 0.8417, 0.6835], ["C", "2i", 0.1462, 0.4496, 0.1908], ["C", "2i", 0.1822, 0.0538, 0.8949], ["C", "2i", 0.2078, 0.3493, 0.6657], ["C", "2i", 0.2861, 0.7758, 0.7371], ["C", "2i", 0.305, 0.1357, 0.5444], ["C", "2i", 0.3378, 0.7424, 0.8802], ["C", "2i", 0.3369, 0.2514, 0.6569], ["C", "2i", 0.3886, 0.7361, 0.645], ["C", "2i", 0.4102, 0.3635, 0.164], ["C", "2i", 0.487, 0.6736, 0.9284], ["C", "2i", 0.461, 0.3331, 0.3071], ["H", "2i", 0.0535, 0.6027, 0.4359], ["H", "2i", 0.0376, 0.5, 0.126], ["H", "2i", 0.095, 0.3391, 0.2166], ["H", "2i", 0.1477, 0.1696, 0.8955], ["H", "2i", 0.1618, 0.0078, 0.9907], ["H", "2i", 0.2122, 0.5294, 0.2911], ["H", "2i", 0.2367, 0.4415, 0.7564], ["H", "2i", 0.2594, 0.7684, 0.954], ["H", "2i", 0.3208, 0.0551, 0.897], ["H", "2i", 0.3518, 0.7625, 0.5344], ["H", "2i", 0.397, 0.0578, 0.5308], ["H", "2i", 0.3849, 0.3614, 0.3816], ["H", "2i", 0.4639, 0.2674, 0.7396], ["H", "2i", 0.4737, 0.354, 0.9621], ["O", "2i", 0.2649, 0.4287, 0.105], ["N", "2i", 0.0711, 0.9596, 0.7612], ["N", "2i", 0.1461, 0.115, 0.4364], ["Se", "2i", 0.2232, 0.8727, 0.2501]], "relaxed_in": "r²SCAN+rVV10", "starting_structure": "a measured one from the Crystallography Open Database"}, "ground_state": {"method": "r²SCAN+rVV10", "program": "dft", "energy_above_hull_meV_per_atom": 208, "magnetic_order": "none"}, "notes_on_the_results": {"notes": ["Without the coupling, neither edge is a threefold level that lies clear of the other bands, so no split-off energy is given.", "The remaining notes are on the crystal's structure and ground state.", "Its volume ends 5% smaller than in the measured structure from which it began. The calculation leaves out thermal and zero-point expansion.", "In our tests on crystals of molecules, so narrow a gap in r²SCAN+rVV10 was typically 25 to 40% narrower than HSE06's, which may itself be too narrow."]}, "run_times": {"this_property": ["r²SCAN single point, 2 runs (66 atoms): 13 s (18 k-points) and 23 s (72 k-points) on 16 vCPUs (Intel Xeon).", "r²SCAN single point with band energies, 2 runs (66 atoms, 18 k-points): 18 s (bands at 78 k-points) and 52 s (bands at 44 k-points) on 16 vCPUs.", "r²SCAN+SOC single point with band energies (66 atoms, 18 k-points, with a search for the band edges over many further k-points): 67 s on 16 vCPUs (Intel Xeon).", "Together these used 46 vCPU-minutes."]}}